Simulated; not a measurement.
{"formula": "Cs4Y3NpTe8", "space_group": "R-3m", "property": "band gap", "method": {"name": "HSE06, without phonons or spin–orbit coupling", "program": "dft", "known_error": "We have no test on such magnets, and in our tests on four magnetic dioxides of actinides HSE06 missed the measured gap by 0.3 eV on average."}, "notes": ["Whether the gap is direct is left open, since the calculated cell is nearly 4 copies of a smaller one, whose bands it folds together.", "Spin–orbit coupling, which is left out, splits the 5f bands of neptunium, and may change this gap markedly.", "HSE06 with spin–orbit coupling isn't set up here for magnets.", "The remaining notes are on the crystal's structure and ground state.", "A partly filled 5f shell has several states in r²SCAN, and a calculation can end in one that is up to 0.1 eV per atom above the lowest, with another gap and another ranking of the magnetic orders.", "The ground state's moments on neptunium are the spins alone, without the orbital moments that spin–orbit coupling brings. The real moments on neptunium, and their order, may be quite different, or they may vanish.", "The ground state's two gaps alone don't show whether spin–orbit coupling has inverted the bands.", "r²SCAN+rVV10 can choose the wrong magnetic order, or give one to a crystal that really has none."], "caution": "Some of these results are doubtful; see the notes after them.", "values": {"band_gap_eV": 1.6, "gap_type": null, "least_direct_gap_eV": null, "band_gap_with_spin_orbit_eV": null}, "structure": {"cell": {"a": 9.103, "c": 26.387}, "sites": [["Cs", "3a", 0, 0, 0], ["Cs", "9e", 0.5, 0, 0], ["Y", "9d", 0.5, 0, 0.5], ["Np", "3b", 0, 0, 0.5], ["Te", "6c", 0, 0, 0.2304], ["Te", "18h", 0.1643, 0.8357, 0.1025]], "relaxed_in": "r²SCAN+rVV10", "starting_structure": "a calculated one from the Alexandria database"}, "ground_state": {"method": "r²SCAN+rVV10", "program": "dft", "energy_above_hull_meV_per_atom": 0, "band_gap_eV": 0.95, "band_gap_with_spin_orbit_eV": 0.66, "magnetic_order": "ferromagnetic", "kind_of_order_is_decided_in_this_method": false}, "notes_on_the_results": {"notes": ["HSE06's state is the lower of two that were found with the d or f orbitals filled differently, by 5 meV per atom.", "The remaining notes are on the crystal's structure and ground state.", "The magnetic order is undecided, since the orders that were compared may have ended in different structures or states.", "Its orbitals stay ordered only under a strain of 1.5%, more than they cause, so that was kept, and its energy is a little above its minimum.", "A distortion to a lower symmetry strains the crystal by up to 1.1%, which is averaged out in the structure that is given."]}, "run_times": {"this_property": ["HSE06 single point with band energies, 2 runs (16 atoms, 16 k-points, bands at 3 k-points, spin-polarised): 11 to 16 min each on 32 vCPUs (Intel Xeon).", "PBEsol+U single point, 2 runs (16 atoms, 6 k-points, spin-polarised): 41 s to 9.1 min each on 4 vCPUs (Intel Xeon).", "PBEsol+U search for the lowest filling of the orbitals (16 atoms, 6 k-points, spin-polarised, light settings): 97 s on 4 vCPUs (Intel Xeon).", "Together these used 15 vCPU-hours."]}}